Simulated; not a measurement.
{"series": "Ga on Zr's site in different crystals", "what_changes": "the host, in order of its band gap", "about": "These values are gathered from the members' own records, and the series may have further members that aren't given here. A pair of members is compared in the methods that have both. The methods disagree on it if two put it in opposite orders, each by more than any stated margin, and it's otherwise too close to tell if one is within that margin. Signs are counted likewise. A percentage is null where the mean size is within the margin. Agreement between methods doesn't show that they're right.", "quantities": [{"quantity": "the donor level, at which it stops being positive, in eV below the conduction-band bottom", "methods_and_checks": ["Each member is one guest atom in a supercell at one k-point, corrected for the cell's size, and usually by a larger cell in r²SCAN, which in narrow gaps has four. With VASP its structures were searched for in PBEsol and relaxed in r²SCAN, with rVV10 where that is named. The hybrids HSE06 and DD-RSH-CAM, in our DFT code, start mainly from those and from each other's, and r²SCAN's levels are set against HSE06's band edges, so the three aren't independent. Spin–orbit coupling is left out. Where an element has several sites, members may be on different ones. A value that isn't settled is left out, and the members' own records have further doubts. On 104 measured levels r²SCAN was 14% of the gap off on average, which passed our mark. It missed on 3d metals on a site and in Ge. On 105 measured levels HSE06 was 13% of the gap off on average, which passed our mark. It missed on 3d metals on a site, on interstitials and in Ge. On 98 measured levels DD-RSH-CAM was 16% of the gap off on average, which passed our mark. It missed on 3d metals on a site, on interstitials, in Ge, on single acceptors, on interstitial hydrogen and on 3d metals. The tests of the method as it's run here weren't blind: the calculation, and our rules for which values count, were refined after results on those cases had been seen, though nothing was fitted to them. In earlier blind tests against measurement, all three passed our mark on hydrogen and missed it on single donors, and r²SCAN passed it on 3d metals and missed it on single acceptors. A level in the gap is never negative, so the tally of signs says nothing here."], "members": [{"member": "Pb2ZrTiO6 (R3m)", "note": "It is (+1/−1) in each method.", "r²SCAN": 3.58, "HSE06": 3.6, "DD-RSH-CAM": 3.79}, {"member": "ZrO2 (P2_1/c)", "note": "It is (+1/−1) in each method. It has no larger supercell. It was also given starting structures that our other runs suggested, which other members may have lacked.", "r²SCAN": 4.18, "HSE06": 4.07, "DD-RSH-CAM": 4.37}, {"member": "HfZrO4 (Cmmm)", "note": "It is (+3/−1) in HSE06 and DD-RSH-CAM. It isn't settled in r²SCAN.", "HSE06": 4.45, "DD-RSH-CAM": 4.81}, {"member": "HfZrO4 (P-1)", "note": "It is (+1/−1) in HSE06 and DD-RSH-CAM. It rests on a trapped carrier's orbital in r²SCAN.", "r²SCAN": 4.45, "HSE06": 4.28, "DD-RSH-CAM": 4.64}, {"member": "ZrO2 (Pca2_1)", "note": "It is (+1/−1) in each method.", "r²SCAN": 4.41, "HSE06": 4.26, "DD-RSH-CAM": 4.53}, {"member": "HfZrO4 (P2_1)", "note": "It is (+1/−1) in each method.", "r²SCAN": 4.66, "HSE06": 4.52, "DD-RSH-CAM": 4.8}, {"member": "ZrO2 (P4_2/nmc)", "note": "It is (+1/−1) in each method.", "r²SCAN": 4.29, "HSE06": 4.14, "DD-RSH-CAM": 4.44}, {"member": "ZrSiO4 (I4_1/amd)", "note": "It is (+1/−1) in HSE06 and DD-RSH-CAM. It isn't settled in r²SCAN.", "HSE06": 5.53, "DD-RSH-CAM": 5.99}], "agreement": {"margin": 0.05, "all methods": {"on_each_member's_sign": {"agree": 8, "disagree": 0}, "on_each_pair's_order": {"agree": 26, "disagree": 0, "too_close_to_tell": 2}}, "DD-RSH-CAM against HSE06": {"on_each_member's_sign": {"agree": 8, "disagree": 0}, "on_each_pair's_order": {"agree": 26, "disagree": 0, "too_close_to_tell": 2}, "mean_difference": 0.315, "mean_absolute_difference_as_percent_of_the_mean_size": 7.2, "mean_absolute_difference_in_changes_between_members_as_percent_of_their_mean_size": 15.4}, "r²SCAN against HSE06": {"on_each_member's_sign": {"agree": 6, "disagree": 0}, "on_each_pair's_order": {"agree": 14, "disagree": 0, "too_close_to_tell": 1}, "mean_difference": 0.117, "mean_absolute_difference_as_percent_of_the_mean_size": 3.0, "mean_absolute_difference_in_changes_between_members_as_percent_of_their_mean_size": 20.2}}}, {"quantity": "the acceptor level, at which it turns negative, in eV above the valence-band top", "methods_and_checks": ["Each member is one guest atom in a supercell at one k-point, corrected for the cell's size, and usually by a larger cell in r²SCAN, which in narrow gaps has four. With VASP its structures were searched for in PBEsol and relaxed in r²SCAN, with rVV10 where that is named. The hybrids HSE06 and DD-RSH-CAM, in our DFT code, start mainly from those and from each other's, and r²SCAN's levels are set against HSE06's band edges, so the three aren't independent. Spin–orbit coupling is left out. Where an element has several sites, members may be on different ones. A value that isn't settled is left out, and the members' own records have further doubts. On 104 measured levels r²SCAN was 14% of the gap off on average, which passed our mark. It missed on 3d metals on a site and in Ge. On 105 measured levels HSE06 was 13% of the gap off on average, which passed our mark. It missed on 3d metals on a site, on interstitials and in Ge. On 98 measured levels DD-RSH-CAM was 16% of the gap off on average, which passed our mark. It missed on 3d metals on a site, on interstitials, in Ge, on single acceptors, on interstitial hydrogen and on 3d metals. The tests of the method as it's run here weren't blind: the calculation, and our rules for which values count, were refined after results on those cases had been seen, though nothing was fitted to them. In earlier blind tests against measurement, all three passed our mark on hydrogen and missed it on single donors, and r²SCAN passed it on 3d metals and missed it on single acceptors. A level in the gap is never negative, so the tally of signs says nothing here."], "members": [{"member": "Pb2ZrTiO6 (R3m)", "note": "It is (+1/−1) in each method.", "r²SCAN": 0.3, "HSE06": 0.32, "DD-RSH-CAM": 0.63}, {"member": "ZrO2 (P2_1/c)", "note": "It is (+1/−1) in each method. It has no larger supercell. It was also given starting structures that our other runs suggested, which other members may have lacked.", "r²SCAN": 1.02, "HSE06": 1.22, "DD-RSH-CAM": 1.96}, {"member": "HfZrO4 (Cmmm)", "note": "It is (+3/−1) in HSE06 and DD-RSH-CAM. It rests on a trapped carrier's orbital in r²SCAN.", "r²SCAN": 0.76, "HSE06": 0.91, "DD-RSH-CAM": 1.72}, {"member": "HfZrO4 (P-1)", "note": "It is (+1/−1) in HSE06 and DD-RSH-CAM. It rests on a trapped carrier's orbital in r²SCAN.", "r²SCAN": 1.05, "HSE06": 1.17, "DD-RSH-CAM": 1.88}, {"member": "ZrO2 (Pca2_1)", "note": "It is (+1/−1) in each method.", "r²SCAN": 1.09, "HSE06": 1.27, "DD-RSH-CAM": 1.95}, {"member": "HfZrO4 (P2_1)", "note": "It is (+1/−1) in each method.", "r²SCAN": 1.05, "HSE06": 1.22, "DD-RSH-CAM": 1.92}, {"member": "ZrO2 (P4_2/nmc)", "note": "It is (+1/−1) in each method.", "r²SCAN": 1.42, "HSE06": 1.57, "DD-RSH-CAM": 2.2}, {"member": "ZrSiO4 (I4_1/amd)", "note": "It is (+1/−1) in HSE06 and DD-RSH-CAM. It rests on a trapped carrier's orbital in r²SCAN.", "r²SCAN": 1.16, "HSE06": 0.92, "DD-RSH-CAM": 2.01}], "agreement": {"margin": 0.05, "all methods": {"on_each_member's_sign": {"agree": 8, "disagree": 0}, "on_each_pair's_order": {"agree": 17, "disagree": 4, "too_close_to_tell": 7}}, "HSE06 against r²SCAN": {"on_each_member's_sign": {"agree": 8, "disagree": 0}, "on_each_pair's_order": {"agree": 17, "disagree": 4, "too_close_to_tell": 7}, "mean_difference": 0.0938, "mean_absolute_difference_as_percent_of_the_mean_size": 15.7, "mean_absolute_difference_in_changes_between_members_as_percent_of_their_mean_size": 40.1}, "DD-RSH-CAM against r²SCAN": {"on_each_member's_sign": {"agree": 8, "disagree": 0}, "on_each_pair's_order": {"agree": 21, "disagree": 0, "too_close_to_tell": 7}, "mean_difference": 0.802, "mean_absolute_difference_as_percent_of_the_mean_size": 81.8, "mean_absolute_difference_in_changes_between_members_as_percent_of_their_mean_size": 53.1}}}, {"quantity": "formation energy from the elements at 0 K, with the Fermi level in mid-gap, in eV", "methods_and_checks": ["The guest comes from its element at 0 K, and any atom that it replaces returns to its own, so no compound limits their chemical potentials. The Fermi level is in the middle of HSE06's gap, and each method has its own lowest charge there. The elements have r²SCAN's structures and magnetic orders in each method, but for weak moments and moves worth under 0.05 eV, and any change that r²SCAN found in a larger supercell is added in each. Unless it's noted otherwise, the r²SCAN and rev-vdW-DF2 values are VASP's, shifted by our DFT code's difference from it on single points in r²SCAN. The HSE06 value comes from the same code and supercells as its levels, with no dispersion forces. The rev-vdW-DF2 value comes from single points in VASP on r²SCAN's structures and spins, at each charge within 0.5 eV of the lowest in r²SCAN. HSE06's and rev-vdW-DF2's formation energies haven't been checked against measurements."], "members": [{"member": "Pb2ZrTiO6 (R3m)", "note": "HSE06's value rests on elemental Zr, and a hybrid is poorly suited to a metal with partly filled d bands.", "r²SCAN": 5.23, "HSE06": 5.34, "rev-vdW-DF2": 4.98}, {"member": "PbZrO3 (Pbam)", "note": "HSE06's value rests on elemental Zr, and a hybrid is poorly suited to a metal with partly filled d bands. The host is probably unstable at 0 K.", "r²SCAN": 5.52, "HSE06": 5.53, "rev-vdW-DF2": 5.26}, {"member": "ZrO2 (P2_1/c)", "note": "HSE06's value rests on elemental Zr, and a hybrid is poorly suited to a metal with partly filled d bands. It has no larger supercell. It was also given starting structures that our other runs suggested, which other members may have lacked.", "r²SCAN": 6.41, "HSE06": 6.44, "rev-vdW-DF2": 6.08}, {"member": "HfZrO4 (Cmmm)", "note": "HSE06's value rests on elemental Zr, and a hybrid is poorly suited to a metal with partly filled d bands.", "r²SCAN": 5.75, "HSE06": 5.84, "rev-vdW-DF2": 5.42}, {"member": "HfZrO4 (P-1)", "note": "HSE06's value rests on elemental Zr, and a hybrid is poorly suited to a metal with partly filled d bands.", "r²SCAN": 6.34, "HSE06": 6.39, "rev-vdW-DF2": 6.05}, {"member": "ZrO2 (Pca2_1)", "note": "HSE06's value rests on elemental Zr, and a hybrid is poorly suited to a metal with partly filled d bands.", "r²SCAN": 6.16, "HSE06": 6.17, "rev-vdW-DF2": 5.85}, {"member": "HfZrO4 (P2_1)", "note": "HSE06's value rests on elemental Zr, and a hybrid is poorly suited to a metal with partly filled d bands.", "r²SCAN": 6.06, "HSE06": 6.07, "rev-vdW-DF2": 5.79}, {"member": "ZrO2 (P4_2/nmc)", "note": "HSE06's value rests on elemental Zr, and a hybrid is poorly suited to a metal with partly filled d bands.", "r²SCAN": 5.75, "HSE06": 5.8, "rev-vdW-DF2": 5.46}, {"member": "ZrSiO4 (I4_1/amd)", "note": "HSE06's value rests on elemental Zr, and a hybrid is poorly suited to a metal with partly filled d bands.", "r²SCAN": 7.09, "HSE06": 7.12, "rev-vdW-DF2": 6.7}], "agreement": {"margin": 0.1, "all methods": {"on_each_member's_sign": {"agree": 9, "disagree": 0}, "on_each_pair's_order": {"agree": 33, "disagree": 0, "too_close_to_tell": 3}}, "HSE06 against r²SCAN": {"on_each_member's_sign": {"agree": 9, "disagree": 0}, "on_each_pair's_order": {"agree": 33, "disagree": 0, "too_close_to_tell": 3}, "mean_difference": 0.0433, "mean_absolute_difference_as_percent_of_the_mean_size": 0.7, "mean_absolute_difference_in_changes_between_members_as_percent_of_their_mean_size": 6.3}, "rev-vdW-DF2 against r²SCAN": {"on_each_member's_sign": {"agree": 9, "disagree": 0}, "on_each_pair's_order": {"agree": 33, "disagree": 0, "too_close_to_tell": 3}, "mean_difference": -0.302, "mean_absolute_difference_as_percent_of_the_mean_size": 5.0, "mean_absolute_difference_in_changes_between_members_as_percent_of_their_mean_size": 7.8}}}]}